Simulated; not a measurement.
{"formula": "KPt2Pb2", "space_group": "C2/m", "property": "optical response and colour of a metal", "method": {"name": "r²SCAN", "program": "dft", "known_error": "In our tests on 21 metals, its reflectance near 633 nm missed the measured one by 4 percentage points in the median, but by 19 to 28 in copper, TiN and AuAl₂, and in an earlier test by 38 in VN."}, "notes": ["The spectrum is that of independent particles, without local fields or spin–orbit coupling. The free electrons' damping isn't calculated, but taken as 0.1 eV. The transitions between bands are smeared by 0.1 eV, and their lifetimes, which would smooth peaks and dips, are left out.", "A reflectance is a flat surface's at normal incidence, and the colour is that of its mirror reflection in daylight. They and ε are means over polarisations. The film is free-standing and has that mean ε, and the sunlight is AM1.5G. The sphere is far smaller than the wavelength, and a value for a range is a mean over photon energy.", "The lowest plasmon is taken as the first energy at which ε₁ rises through zero with an ε₂ under 2, or under 5 if that zero is sharp. The strongest peak of energy loss can lie far higher. Over 8 eV ε₁ often grazes zero, so the plasmon can be many eV wide, and another zero could have counted. Its energy hasn't been tested against measurement."], "values": {"unscreened_plasma_energy_of_free_electrons_eV": 3.82, "least_unscreened_plasma_energy_over_polarisations_eV": 2.99, "polarisation_of_plasmon_and_onset": "in the direction in which the crystal conducts best", "lowest_plasmon_eV": 10.74, "interband_onset_eV": null, "reflectance_percent": {"450 nm": 46, "550 nm": 52, "633 nm": 56, "650 nm": 56}, "permittivity_at_633_nm": {"ε1": -4.6, "ε2": 16}, "interband_ε2": {"0.5 eV": 48, "0.75 eV": 43, "1 eV": 30, "1.25 eV": 21, "1.5 eV": 19, "2 eV": 15, "3 eV": 6.9, "5 eV": 5.1}, "plasmonic_quality_−ε1/ε2_at_633_nm": 0.29, "colour_CIELAB": {"L*": 77, "a*": 1, "b*": 6, "C*": 6}, "sunlight_absorbed_by_an_opaque_piece_percent": 43, "daylight_through_a_10_nm_film_percent": 33, "width_of_hyperbolic_range_eV": 0.0, "absorption_of_a_small_sphere_in_water_um2_per_um3": {"400 to 700 nm": 23, "700 to 1350 nm": 6.6}, "mean_interband_ε2_from_800_to_2500_nm": 31}, "structure": {"cell": {"a": 11.938, "b": 4.535, "c": 5.213, "beta": 107.08}, "sites": [["K", "2a", 0, 0, 0], ["Pt", "4i", 0.2505, 0, 0.848], ["Pb", "4i", 0.3507, 0, 0.4221]], "relaxed_in": "r²SCAN", "starting_structure": "a calculated one from the Open Quantum Materials Database"}, "ground_state": {"method": "r²SCAN", "program": "dft", "energy_above_hull_meV_per_atom": 15, "magnetic_order": "none"}, "notes_on_the_results": {"notes": ["The free electrons' plasma energy is 3.82 eV (4.8 along b, 3.4 perpendicular to the ab plane and 3.0 along a). The plasmon is given for light polarised in the direction in which the crystal conducts best. With the transitions between bands, the lowest plasmon lies at 10.74 eV, where that polarisation's ε₁ rises through zero and ε₂, with the free electrons' part, is 1.2.", "For light polarised in the direction in which the crystal conducts best, the ε₂ of the transitions between bands is already over 1 at 0.3 eV, the lowest energy that is looked at, so no onset is given. A clear window, in which it stays under 1 just above the plasmon, is looked for only where the plasmon lies under 5 eV.", "At 633 nm, by axis, ε is −8.1 + 14i along b, −4.0 + 22i at 30° from c and −1.7 + 11i at 47° from a. Depending on the polarisation, the reflectance runs from 46 to 62%, a contrast of 16 points.", "The absorption of a small sphere of it in water has no strong, clear peak between 0.5 and 5 eV, but rises to 85 μm² per μm³ by 5 eV. The sphere's plasmon needs ε₁ near −3.5 and a small ε₂.", "From 2.24 eV to 6.35 eV, ε₁ is negative for one polarisation and positive for another, and that is the widest of several such stretches. But to count as hyperbolic it has to be larger in size than ε₂ in both, and no such range is 0.05 eV wide. Within that stretch it comes nearest at 2.99 eV, where ε is −4.6 + 7.7i along c and 2.9 + 5.0i perpendicular to the bc plane."]}, "run_times": {"this_property": ["r²SCAN single point with independent-particle optics (5 atoms, 420 k-points, 210-point k-mesh for the optics, 86 bands, k·p interpolation between the k-points): 32 s on 4 vCPUs (AMD EPYC)."]}}